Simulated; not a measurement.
{"material": "amorphous Ge₂₂In₁₄S₅₈Se₆", "family": "infrared chalcogenide glasses", "design": {"base": "S", "second": "Se", "second_percent": 6, "third": "Ge", "third_percent": 22, "fourth": "In", "fourth_percent": 14}, "nominal_atomic_percent": {"Ge": 22.0, "In": 14.0, "S": 58.0, "Se": 6.0}, "method": "One cell of this glass, which learned potentials quenched from the melt and DFT then relaxed. One cell's values scatter about the glass's. The melts were cooled under a load, which was chosen to bring six trial glasses near their measured densities. So fast a quench leaves more disorder than a real glass has, and the composition may really crystallise or unmix. VASP then calculated the cells in r²SCAN+rVV10 at one k-point, without spin. A cell counts as relaxed if no force is over 0.15 eV/Å. A learned potential proposes how the ions follow a strain or a field, and directions in which it slides are pinned. That can leave one cell's modulus a fifth too high. The moduli are Voigt's averages, an upper bound. Neighbours are counted within 0.4 Å of the sum of their covalent radii but not across four-membered rings, and their means are over the atoms. The mean bond length averages each kind of bond's median. The formation energy is from the elements' crystals and molecules, whose runs had their own cutoff and k-meshes, with no correction. The electrons' responses are plain r²SCAN's. The spectrum is of independent electrons on a finer mesh, with the empty bands raised by HSE06's shift. Tauc's line is fitted where α is 100,000 to 400,000 per cm. The index is at 1550 nm, from that spectrum alone. The index leaves out the defects' absorption, below the Tauc gap or under 0.25 eV in r²SCAN. A nearly gapless cell's index can be a fifth from the others'.", "check_against_measurements": {"summary": "Against measurements on chalcogenide films and glasses, this method's mean error, and its root-mean-square error in a change, were: density 3% low and 4% (32 cases, and 1 with no value); Young's modulus 14% low and 20% (32 cases); index 7% high and 11% (18 cases); dielectric constant κ 4% high and 24% (8 cases, and 2 with no value); Tauc gap 22% low and 29% (27 cases). Over amorphous materials of all sorts, they were 1% high and 2% for 50 bond lengths, and 1% high and 13% for 53 coordination numbers. Between like materials the Tauc gap did no better than predicting no change. There were too few cases to judge dielectric constant κ. No formation energy or thermal conductivity was compared.", "properties": {"density": {"bar": "met", "least_change_taken_as_resolved": "10%"}, "Young's modulus": {"bar": "missed, with an error in a change of 20%, against a bar of 13% and 44% for predicting no change", "least_change_taken_as_resolved": "22%"}, "refractive index": {"bar": "missed, with an error in a change of 11%, against a bar of 3.5% and 22% for predicting no change", "least_change_taken_as_resolved": "13%"}, "mean bond length": {"bar": "missed, with an error in a change of 2.7% among films, against a bar of 2% and 22% for predicting no change", "least_change_taken_as_resolved": "4%"}, "mean coordination number": {"bar": "missed, with an error in a change of 13% (15% among films), against a bar of 10% and 69% for predicting no change", "least_change_taken_as_resolved": "17%"}}, "failed": {"Tauc gap, between like materials": "an error in a change of 29%, against a bar of 9% and 24% for predicting no change"}}, "atoms_in_the_cell": {"Ge": 22, "In": 14, "S": 58, "Se": 6}, "density_g_per_cm3": 3.601, "youngs_modulus_gpa": 31.55, "mean_coordination": 3.0, "mean_bond_length_angstrom": 2.384, "formation_energy_ev_per_atom": -0.395, "bulk_modulus_gpa": 21.484, "shear_modulus_gpa": 12.568, "failures": [], "structure_from_the_learned_potential": {"cubic_cell_side_angstrom": 13.712, "positions_angstrom": {"Ge": [[11.785, 10.749, 6.637], [3.599, 13.393, 2.447], [5.928, 7.815, 5.666], [3.401, 13.137, 5.903], [11.378, 3.09, 3.151], [7.585, 7.91, 3.23], [12.805, 9.653, 9.745], [11.541, 0.037, 1.862], [12.213, 0.496, 5.411], [7.875, 5.209, 8.052], [10.344, 5.799, 1.382], [11.625, 11.649, 12.342], [13.641, 2.673, 11.186], [4.367, 8.547, 10.851], [6.082, 0.683, 4.334], [6.546, 12.66, 7.144], [5.716, 2.559, 1.514], [2.23, 0.791, 9.142], [2.844, 6.491, 5.333], [2.214, 4.321, 12.191], [3.853, 10.531, 0.173], [1.924, 8.566, 2.579]], "In": [[0.532, 3.141, 7.264], [4.968, 5.654, 12.914], [13.033, 10.464, 2.201], [4.489, 5.663, 8.276], [9.579, 8.867, 0.554], [9.097, 0.736, 12.724], [5.368, 12.044, 10.777], [3.663, 1.28, 12.952], [7.249, 1.614, 9.799], [9.635, 12.822, 9.224], [10.865, 4.951, 6.265], [10.223, 3.395, 10.04], [13.257, 7.372, 7.662], [11.939, 7.551, 3.696]], "S": [[9.406, 0.052, 1.369], [6.925, 2.458, 3.362], [3.476, 1.971, 1.955], [7.747, 13.047, 11.095], [3.939, 9.556, 2.232], [2.309, 6.41, 3.156], [4.326, 1.4, 5.521], [12.216, 4.156, 8.205], [9.861, 3.64, 1.613], [4.922, 11.524, 6.143], [5.781, 11.217, 13.154], [0.743, 9.047, 0.784], [4.207, 3.508, 11.606], [0.037, 1.012, 9.695], [5.663, 12.766, 2.867], [6.09, 7.44, 11.692], [0.789, 4.62, 10.536], [3.755, 8.452, 5.945], [9.805, 10.49, 12.428], [4.949, 10.082, 9.388], [13.52, 10.852, 11.473], [8.27, 2.866, 11.744], [5.476, 0.194, 8.701], [9.375, 1.555, 8.467], [2.69, 12.569, 0.566], [11.668, 3.043, 12.008], [3.098, 13.472, 11.012], [12.79, 7.493, 10.078], [7.255, 9.003, 1.393], [2.043, 12.845, 7.666], [11.271, 7.476, 6.155], [6.253, 3.949, 8.936], [11.904, 13.044, 7.285], [4.177, 4.854, 5.941], [7.463, 9.283, 5.013], [9.417, 6.554, 3.359], [9.491, 5.696, 9.435], [8.011, 11.318, 7.985], [0.456, 9.26, 4.192], [12.006, 12.588, 3.757], [2.57, 5.947, 13.55], [6.043, 6.448, 3.941], [0.405, 1.587, 5.345], [9.468, 6.594, 13.282], [7.722, 0.083, 5.654], [2.21, 12.674, 4.035], [2.825, 9.321, 12.319], [12.439, 6.446, 1.512], [10.765, 9.65, 2.638], [11.113, 13.549, 11.319], [2.81, 2.693, 8.225], [12.408, 4.64, 4.331], [12.79, 12.43, 0.477], [8.493, 4.431, 6.117], [1.221, 2.428, 13.061], [12.805, 1.846, 1.939], [6.057, 1.028, 13.681], [1.1, 5.789, 6.619]], "Se": [[6.629, 7.316, 7.944], [0.345, 9.933, 7.714], [6.383, 4.758, 1.1], [10.683, 10.282, 8.914], [10.302, 1.763, 4.807], [2.899, 6.989, 9.75]]}}, "structure_relaxed_by_dft": {"cubic_cell_side_angstrom": 13.669, "positions_angstrom": {"Ge": [[11.713, 10.674, 6.633], [3.612, 13.336, 2.437], [5.874, 7.8, 5.613], [3.403, 13.079, 5.887], [11.364, 3.098, 3.128], [7.537, 7.858, 3.175], [12.798, 9.632, 9.762], [11.524, 0.044, 1.874], [12.195, 0.516, 5.419], [7.823, 5.232, 8.011], [10.283, 5.751, 1.332], [11.635, 11.655, 12.32], [13.584, 2.67, 11.153], [4.321, 8.528, 10.8], [6.113, 0.654, 4.32], [6.541, 12.586, 7.128], [5.728, 2.555, 1.508], [2.253, 0.804, 9.107], [2.811, 6.446, 5.305], [2.224, 4.296, 12.157], [3.856, 10.478, 0.164], [1.911, 8.519, 2.57]], "In": [[0.552, 3.131, 7.303], [4.991, 5.662, 12.855], [12.986, 10.447, 2.258], [4.418, 5.644, 8.257], [9.606, 8.8, 0.551], [9.061, 0.794, 12.715], [5.339, 12.002, 10.689], [3.661, 1.255, 12.938], [7.23, 1.629, 9.761], [9.634, 12.794, 9.218], [10.789, 4.903, 6.204], [10.178, 3.454, 10.022], [13.129, 7.272, 7.717], [11.923, 7.473, 3.679]], "S": [[9.384, 0.04, 1.405], [6.93, 2.458, 3.369], [3.479, 1.956, 1.942], [7.72, 13.036, 11.068], [3.936, 9.49, 2.22], [2.269, 6.349, 3.134], [4.342, 1.384, 5.484], [12.169, 4.214, 8.188], [9.82, 3.586, 1.596], [4.921, 11.458, 6.1], [5.775, 11.184, 13.078], [0.703, 8.999, 0.794], [4.223, 3.483, 11.58], [0.033, 1.063, 9.585], [5.682, 12.696, 2.847], [6.09, 7.468, 11.606], [0.807, 4.6, 10.483], [3.692, 8.43, 5.902], [9.852, 10.428, 12.357], [4.78, 10.061, 9.285], [13.536, 10.913, 11.429], [8.221, 2.929, 11.716], [5.444, 0.188, 8.641], [9.377, 1.58, 8.436], [2.687, 12.506, 0.569], [11.631, 3.094, 12.011], [3.065, 13.426, 10.969], [12.778, 7.483, 10.173], [7.22, 8.913, 1.315], [2.008, 12.809, 7.628], [11.166, 7.452, 6.148], [6.227, 3.971, 8.942], [11.854, 12.985, 7.272], [4.164, 4.811, 5.909], [7.417, 9.263, 4.946], [9.369, 6.495, 3.33], [9.459, 5.771, 9.358], [7.977, 11.243, 8.018], [0.469, 9.196, 4.215], [11.938, 12.553, 3.787], [2.578, 5.921, 13.525], [5.994, 6.396, 3.914], [0.435, 1.601, 5.343], [9.385, 6.527, 13.189], [7.753, 0.021, 5.636], [2.211, 12.617, 4.016], [2.785, 9.294, 12.282], [12.363, 6.463, 1.408], [10.702, 9.611, 2.683], [11.099, 13.564, 11.317], [2.878, 2.7, 8.2], [12.405, 4.674, 4.279], [12.797, 12.415, 0.5], [8.39, 4.394, 6.08], [1.216, 2.394, 13.015], [12.805, 1.846, 1.947], [6.089, 1.003, 13.645], [1.08, 5.749, 6.606]], "Se": [[6.552, 7.319, 7.898], [0.332, 9.844, 7.695], [6.407, 4.752, 1.094], [10.661, 10.237, 8.93], [10.299, 1.834, 4.842], [2.829, 6.962, 9.753]]}}, "run_times": ["melt and quench on a learned NEP in LAMMPS, and an anneal on PET-MAD-S 1.6, 6 runs (100 atoms): 840 to 1,149 s each on 4 vCPUs (Intel Xeon).", "r²SCAN+rVV10 relaxation in VASP, 6 runs (100 atoms): 247 to 1,306 s each on 16 vCPUs (AMD EPYC, Intel Xeon).", "r²SCAN response to a field in VASP, 4 runs (100 atoms): 1,558 to 1,965 s each on 16 vCPUs (AMD EPYC, Intel Xeon).", "r²SCAN+rVV10 force constants in VASP, 4 runs (100 atoms): 613 to 1,345 s each on 16 vCPUs (AMD EPYC, Intel Xeon).", "r²SCAN+rVV10 elastic constants in VASP, 6 runs (100 atoms): 723 to 2,601 s each on 16 vCPUs (AMD EPYC, Intel Xeon).", "HSE06 levels in VASP, 4 runs (100 atoms): 135 to 199 s each on 16 vCPUs (AMD EPYC, Intel Xeon).", "r²SCAN optical spectrum in VASP, 4 runs (100 atoms): 412 to 691 s each on 16 vCPUs (AMD EPYC, Intel Xeon)."]}